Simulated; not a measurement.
{"material": "amorphous La₅₃Zr₄₀Te₇ oxide", "nominal_atomic_percent": {"La": 19.38, "O": 63.44, "Te": 2.56, "Zr": 14.63}, "how_its_cells_were_made": "The learned potential PET-MAD-S 1.6 cooled 6 melts of about 101 atoms (starting temperature 3700 to 4400 K) at 82 to 270 K/ps, with its pressure corrected to DFT's, to 45% of their starting temperature, and then to 300 K in a few ps. VASP, in r²SCAN+rVV10 without spin, then relaxed each glass's atoms and volume at 0 K. Springs kept the hot anions from pairing. So fast a quench leaves more disorder than a real glass has, and the composition may really crystallise or unmix.", "cell": "Number 1 of 6. One cell's values scatter about the glass's.", "atoms_in_the_cell": {"La": 20, "O": 64, "Te": 2, "Zr": 15}, "structure": {"method": "A learned potential's quench, last relaxed in r²SCAN+rVV10 by our DFT code.", "cubic_cell_side_angstrom": 11.578, "positions_angstrom": {"La": [[5.91, 10.63, 6.62], [8.56, 2.11, 6.71], [4.11, 4.3, 10.81], [5.23, 2.44, 4.88], [11.43, 8.42, 10.35], [0.61, 4.27, 5.6], [10.43, 2.77, 2.5], [5.23, 1.45, 1.14], [0.03, 3.45, 10.81], [11.54, 10.67, 1.69], [3.23, 5.19, 2.62], [11.39, 0.36, 8.72], [5.9, 7.55, 9.19], [8.29, 5.78, 5.09], [4.07, 7.28, 5.95], [8.04, 0.16, 3.39], [3.11, 8.35, 0.89], [3.04, 10.09, 9.21], [11.26, 8.94, 6.68], [2.74, 10.88, 4.58]], "O": [[10.42, 4.8, 3.78], [6.82, 2.29, 2.89], [0.76, 9.69, 8.65], [3.73, 1.15, 3.07], [9.6, 4.81, 9.84], [9.58, 1.7, 4.47], [6.85, 0.9, 5.34], [10.0, 4.9, 6.7], [9.67, 0.65, 1.61], [10.43, 7.11, 0.51], [4.68, 1.88, 10.57], [8.89, 6.86, 2.83], [4.7, 5.82, 7.82], [4.68, 9.56, 4.91], [1.75, 9.56, 2.82], [10.05, 1.83, 10.37], [9.86, 10.67, 7.46], [9.49, 9.37, 1.89], [3.18, 3.19, 1.14], [7.05, 9.06, 7.93], [8.58, 3.43, 1.17], [1.45, 3.5, 3.47], [0.97, 11.15, 6.24], [1.97, 8.65, 5.63], [9.31, 7.73, 5.67], [7.58, 0.33, 7.99], [7.07, 11.46, 1.23], [6.21, 4.95, 9.88], [4.28, 8.71, 7.8], [6.71, 8.24, 1.64], [0.17, 6.57, 8.32], [1.35, 9.73, 11.54], [4.75, 0.08, 8.47], [3.83, 6.09, 0.57], [0.75, 0.74, 3.59], [5.03, 2.75, 7.91], [1.89, 4.68, 9.6], [2.31, 3.13, 6.71], [2.26, 7.45, 9.91], [2.05, 0.84, 8.96], [10.92, 1.82, 6.81], [11.33, 4.48, 1.12], [6.94, 3.87, 5.97], [4.8, 9.93, 1.79], [11.22, 7.73, 3.79], [0.64, 1.66, 0.95], [5.25, 4.27, 3.35], [3.93, 0.74, 6.01], [7.77, 5.76, 0.31], [3.74, 7.57, 3.22], [7.53, 3.06, 8.71], [4.74, 9.12, 10.72], [5.99, 3.81, 0.76], [7.3, 1.96, 10.99], [1.34, 6.67, 2.07], [7.13, 11.07, 10.31], [10.22, 10.42, 4.47], [2.12, 5.97, 4.89], [7.4, 9.58, 4.08], [6.12, 7.05, 4.68], [7.62, 6.05, 7.73], [7.66, 8.56, 10.76], [9.89, 10.64, 10.43], [9.68, 8.13, 8.7]], "Te": [[7.0, 4.13, 2.3], [2.03, 6.22, 8.53]], "Zr": [[1.62, 7.79, 3.85], [11.15, 0.5, 5.23], [2.04, 2.04, 2.34], [6.24, 1.33, 9.29], [8.45, 7.5, 0.81], [5.66, 8.57, 3.42], [6.28, 9.78, 0.31], [8.75, 0.57, 11.4], [3.29, 1.7, 7.65], [9.55, 6.06, 8.25], [10.95, 6.15, 2.27], [7.86, 4.02, 10.77], [8.48, 10.0, 8.88], [9.27, 8.68, 3.83], [6.23, 4.46, 7.82]]}}, "density": {"method": "The volume that VASP's r²SCAN+rVV10 gave after the learned potential's quench.", "known_error": "It was 4% from the measured density (root mean square) in 45 oxide glasses and dense films.", "g_per_cm3": 5.8}, "thermal_conductivity": {"method": "Calculated by the harmonic theory of Allen and Feldman, in r²SCAN+rVV10 without spin, by our plane-wave PAW DFT code. That relaxed the cell's atoms again at its volume, to 0.003 eV/Å, and found its force constants by perturbation theory, at 500 eV and Γ. They were interpolated to 4×4×4 wavevectors, with the long-ranged forces of the Born charges. A mode's diffusivity sums its couplings to the others by the heat flux, and we gave that sum's delta function a Gaussian's standard deviation of 0.91 meV, which is four spacings of the lower half of the modes. The modes have Bose–Einstein statistics, and the structure is frozen at every temperature. Anharmonicity, the long free paths of sound waves, any electrons' heat and a film's interfaces are left out.", "known_error": "It usually reads low, and it failed its check on films. For about 55 bulk oxide glasses at room temperature, it gave a median 0.8 of the measured value, and 0.65 to 1.1 for eight in ten. About a quarter of those were measured as diffusivities, which we multiplied by our own heat capacities. For 19 oxide and nitride films the median was 0.8 too, but that range was 0.5 to 1.6, and it predicted the changes between one laboratory's films no better than assuming none. In–Zn and In–Ga–Zn oxides read 0.45 to 0.75, and no oxide of Hf or Zr could be checked. Other temperatures are nearly unchecked, and the cold values can be much lower still, as Si₃N₄'s was at 100 K.", "cautions": ["Some of these results are doubtful; see the notes after them."], "at_300_k_w_per_m_k": 0.751, "along_x_y_and_z_at_300_k_w_per_m_k": [0.752, 0.79, 0.71], "by_temperature_w_per_m_k": {"100 K": 0.404, "150 K": 0.545, "200 K": 0.642, "250 K": 0.707, "300 K": 0.751, "400 K": 0.803, "500 K": 0.831, "600 K": 0.848}, "notes_on_the_results": {"cautions": ["In this cell, some interpolated modes away from Γ are imaginary, and are left out."]}}, "dielectric_response": {"method": "Perturbation theory in r²SCAN+rVV10 by our DFT code, on a shifted 2×2×2 mesh, with the ions' part from the harmonic modes at Γ. One soft mode can dominate that part in a cell.", "known_error": "These weren't themselves checked against measurements. In 356 oxide cells both constants were a median 2% above those of a method in VASP, whose static constant erred by about 25% against measured oxides. That one was 1.6 to 1.8 times too high for five of nine films with much La or Zr, and only 0.4 to 0.6 of the four highest measured constants, those of Nb₂O₅, SrTa₂O₆, LaLuO₃ and a bismuth borate.", "electronic_dielectric_constant": 4.31, "static_dielectric_constant": 23.0, "mean_born_charges_e": {"La": 4.15, "O": -2.56, "Te": 3.69, "Zr": 4.91}}, "notes_on_the_results": {"remarks": ["1 of the 6 melts showed Bragg peaks at first, and ended amorphous only when cooled again, faster."]}, "run_times": ["r²SCAN+rVV10 relaxation, perturbation theory with a field and Allen–Feldman sums in our DFT code (101 atoms): 614 s on 16 vCPUs (AMD EPYC)."]}